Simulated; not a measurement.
{"formula": "FeSnRuO6", "space_group": "P4_2nm", "property": "Mössbauer parameters", "of": {"nucleus": "99Ru"}, "method": {"name": "r²SCAN", "program": "dft", "known_error": "In our tests its isomer shifts missed 11 measured ones by 0.06 mm/s on average, of a range of 1.9."}, "notes": ["The parameters are for atoms at rest. Velocities are for the γ ray of 89.4 keV. They are calculated without the U, on the structure and in the magnetic order that r²SCAN+U gave. The coupling is eQVzz, for the excited level's tabulated quadrupole moment Q of +231 mb (Stone, IAEA, INDC(NDS)-0833, 2021).", "The hyperfine field rests on the calculated magnetic order, leaves out its orbital and dipolar parts, which can be as large, and isn't given as a value. In our tests on two oxides, with parallel spins, it was 0.9 and 2.9 times the measured one.", "The isomer shift is against Ru metal, from the density at the nucleus by a straight line that is fitted to the measured shifts of 11 sites. Four of those are complex ions, which we calculated in salts of our own choice. We haven't compared this nucleus's calculated couplings with measured ones.", "Spin–orbit coupling is left out, which can move the gradients at and beside Sn. In our tests it moved some heavy elements' by next to nothing, and Bi's in Bi₂Se₃ by over half.", "The gradients are those of the magnetic state, whose order, uneven filling of the orbitals or slight distortion can give a site a gradient or an asymmetry that the structure's symmetry forbids.", "The gradient at Ru depends on how its open d shell is filled, which spin–orbit coupling, left out here, can change. In our tests on four salts of Fe with nearly degenerate d orbitals, the splittings were mostly 1.6 to 3 times too large.", "The remaining notes are on the crystal's structure and ground state.", "The magnetic orders were compared without spin–orbit coupling, which is strong on Ru, and can change which is lowest.", "r²SCAN+U can choose the wrong magnetic order, or give one to a crystal that really has none."], "caution": "The crystal's structure or ground state is in some doubt; see the notes after the results.", "values": {"sites": {"Ru": {"isomer_shift_mm_per_s": 0.04, "quadrupole_coupling_mm_per_s": 0.27, "Vzz_1e21_V_per_m2": 3.5, "asymmetry": 0.2, "Vzz_axis": "at right angles to c", "contact_hyperfine_field_T": null}}}, "structure": {"cell": {"a": 4.638, "c": 9.278}, "sites": [["Fe", "2a", 0, 0, 0], ["Sn", "2a", 0, 0, 0.3307], ["Ru", "2a", 0, 0, 0.665], ["O", "4c", 0.1881, 0.1881, 0.8281], ["O", "4c", 0.1941, 0.1941, 0.506], ["O", "4c", 0.2028, 0.2028, 0.1628]], "relaxed_in": "r²SCAN+U (U = 2.5 eV on Fe)", "starting_structure": "a calculated one from the Alexandria database"}, "ground_state": {"method": "r²SCAN+U", "program": "dft", "energy_above_hull_meV_per_atom": 35, "magnetic_order": "ferrimagnetic"}, "notes_on_the_results": {"notes": ["At Ru the calculation gives a contact hyperfine field of +48.0 T, counted as positive along the crystal's net spin moment.", "By Löwdin's projections, Ru's d orbitals hold 5.90 electrons, and dxy + dx²−y² − (dxz + dyz)/2 − dz² is −0.03, with z along the axis of Vzz. These counts move charge from anions to cations, so they compare only between sites with like neighbours, and to about 0.03 electron. A positive imbalance makes Vzz more positive, but uneven p orbitals, which aren't counted, often outweigh it.", "The remaining notes are on the crystal's structure and ground state.", "The electrons with a U may settle in several states, and this is the lowest that a search found in this cell.", "The crystal comes out as a metal with its U, which suits insulators: a U favours moments, and an order of charges or orbitals that would open a gap can be missed."]}, "run_times": {"this_property": ["r²SCAN single point (18 atoms, 75 k-points, spin-polarised): 45 s on 4 vCPUs (AMD EPYC).", "r²SCAN single point, 2 runs (18 atoms, 432 k-points, spin-polarised): 51 to 57 s each on 16 vCPUs (AMD EPYC).", "r²SCAN single point with electric field gradients, 2 runs (18 atoms, spin-polarised): 41 s (432 k-points) and 92 s (968 k-points) on 16 vCPUs (AMD EPYC).", "Together these used 67 vCPU-minutes."]}}